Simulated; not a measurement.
{"series": "On fluorinated monoclinic HfO₂(-111), with 18.3 F per nm², one Hf atom takes one CH₃COO after another", "what_changes": "their number", "about": "These values are gathered from the members' own records, and the series may have further members that aren't given here. A pair of members is compared in the methods that have both. The methods disagree on it if two put it in opposite orders, each by more than any stated margin, and it's otherwise too close to tell if one is within that margin. Signs are counted likewise. A percentage is null where the mean size is within the margin. Agreement between methods doesn't show that they're right.", "quantities": [{"quantity": "the energy to take up the last ligand from its acid, in eV", "methods_and_checks": ["A model of a step in thermal atomic layer etching. Materials and reagents are varied systematically, so this pair needn't be a known or workable etch. Each value is the energy of its equation's right side less the left, so a large positive one is a very unfavourable step. What isn't in square brackets is a gas. Each gas is the one written molecule, though some would condense or form dimers, as those of Al and Ga do strongly. Plane-wave PAW DFT, with no zero-point terms. Learned potentials proposed the structures, r²SCAN+rVV10 converged them, and any other method is a single point on those. RPBE has no dispersion term, so can put a state that dispersion binds, as it does a large adsorbed molecule, far too high. This sort missed our check against the temperatures at which chlorosilanes and TiCl₄ begin to etch fluoride powders, which tests only an order. Over 17 cases, the energy of an atom's whole removal from one flat face in r²SCAN+rVV10 put 28 of 38 like pairs (74%) in the measured order, where the mark was 75% and chance gives 50%. Those cases rest on seven slabs, and no other ligand or sort of surface was tested. With two or more ligands on the atom, one search alone can miss a far lower form. "], "members": [{"member": "1", "note": "[surface] + CH₃COOH → [Hf with 1 CH₃COO] + HF. It starts from a rebuilt surface, 1.19 eV below the prepared one in r²SCAN+rVV10, in which the Hf atom has already come out onto the surface, 6.3 Å from its site, and has 6 F as neighbours. An O and an F have also traded sites 8 Å from that atom, which gives 0.2 eV of that gain. With 1 CH₃COO, 1 of the surface's own O has changed site. That state's energy includes this, on which the methods can differ much. With 1 CH₃COO, the Hf atom has moved 6.6 Å from its place in the rebuilt surface. The whole face can rebuild to a lower form. Its own record lists a doubt.", "r²SCAN+rVV10": -0.73, "HSE06-D3(BJ)": -0.66, "rev-vdW-DF2": -0.4, "RPBE": 0.89, "ωB97M-V": -0.8}, {"member": "2", "note": "[Hf with 1 CH₃COO] + CH₃COOH → [Hf with 2 CH₃COO] + HF. It starts from a rebuilt surface, 1.19 eV below the prepared one in r²SCAN+rVV10, in which the Hf atom has already come out onto the surface, 6.3 Å from its site, and has 6 F as neighbours. An O and an F have also traded sites 8 Å from that atom, which gives 0.2 eV of that gain. With 1 CH₃COO, 1 of the surface's own O has changed site. That state's energy includes this, on which the methods can differ much. With 1 CH₃COO, the Hf atom has moved 6.6 Å from its place in the rebuilt surface. With 2 CH₃COO, 1 of the surface's own O has changed site. That state's energy includes this, on which the methods can differ much. With 2 CH₃COO, the Hf atom has moved 5.9 Å from its place in the rebuilt surface. The whole face can rebuild to a lower form. Its own record lists a doubt.", "r²SCAN+rVV10": -0.42, "HSE06-D3(BJ)": -0.53, "rev-vdW-DF2": -0.3, "RPBE": 0.16, "ωB97M-V": -0.42}, {"member": "3", "note": "[Hf with 2 CH₃COO] + CH₃COOH → [Hf with 3 CH₃COO] + HF. It starts from a rebuilt surface, 1.19 eV below the prepared one in r²SCAN+rVV10, in which the Hf atom has already come out onto the surface, 6.3 Å from its site, and has 6 F as neighbours. An O and an F have also traded sites 8 Å from that atom, which gives 0.2 eV of that gain. With 2 CH₃COO, 1 of the surface's own O has changed site. That state's energy includes this, on which the methods can differ much. With 2 CH₃COO, the Hf atom has moved 5.9 Å from its place in the rebuilt surface. With 3 CH₃COO, 1 of the surface's own O has changed site. That state's energy includes this, on which the methods can differ much. With 3 CH₃COO, the Hf atom has moved 5.7 Å from its place in the rebuilt surface. The whole face can rebuild to a lower form. Its own record lists a doubt.", "r²SCAN+rVV10": -0.42, "HSE06-D3(BJ)": -0.32, "rev-vdW-DF2": -0.27, "RPBE": 0.64, "ωB97M-V": -0.6}, {"member": "4", "note": "[Hf with 3 CH₃COO] + CH₃COOH → [Hf with 4 CH₃COO] + HF. It starts from a rebuilt surface, 1.19 eV below the prepared one in r²SCAN+rVV10, in which the Hf atom has already come out onto the surface, 6.3 Å from its site, and has 6 F as neighbours. An O and an F have also traded sites 8 Å from that atom, which gives 0.2 eV of that gain. With 3 CH₃COO, 1 of the surface's own O has changed site. That state's energy includes this, on which the methods can differ much. With 3 CH₃COO, the Hf atom has moved 5.7 Å from its place in the rebuilt surface. With 4 CH₃COO, 1 of the surface's own O has changed site. That state's energy includes this, on which the methods can differ much. With 4 CH₃COO, the Hf atom has moved 5.6 Å from its place in the rebuilt surface. The whole face can rebuild to a lower form. Its own record lists a doubt.", "r²SCAN+rVV10": -0.37, "HSE06-D3(BJ)": -0.4, "rev-vdW-DF2": -0.25, "RPBE": 0.51, "ωB97M-V": -0.47}], "agreement": {"margin": 0.03, "all methods but RPBE": {"on_each_member's_sign": {"agree": 4, "disagree": 0}, "on_each_pair's_order": {"agree": 3, "disagree": 3}}, "all methods": {"on_each_member's_sign": {"agree": 0, "disagree": 4}, "on_each_pair's_order": {"agree": 0, "disagree": 6}}, "HSE06-D3(BJ) against r²SCAN+rVV10": {"on_each_member's_sign": {"agree": 4, "disagree": 0}, "on_each_pair's_order": {"agree": 4, "disagree": 1, "too_close_to_tell": 1}, "mean_difference": 0.0075, "mean_absolute_difference_as_percent_of_the_mean_size": 16.0, "mean_absolute_difference_in_changes_between_members_as_percent_of_their_mean_size": 67.6}, "rev-vdW-DF2 against r²SCAN+rVV10": {"on_each_member's_sign": {"agree": 4, "disagree": 0}, "on_each_pair's_order": {"agree": 4, "disagree": 0, "too_close_to_tell": 2}, "mean_difference": 0.18, "mean_absolute_difference_as_percent_of_the_mean_size": 37.1, "mean_absolute_difference_in_changes_between_members_as_percent_of_their_mean_size": 61.1}, "ωB97M-V against r²SCAN+rVV10": {"on_each_member's_sign": {"agree": 4, "disagree": 0}, "on_each_pair's_order": {"agree": 4, "disagree": 1, "too_close_to_tell": 1}, "mean_difference": -0.0875, "mean_absolute_difference_as_percent_of_the_mean_size": 18.0, "mean_absolute_difference_in_changes_between_members_as_percent_of_their_mean_size": 52.8}, "RPBE against r²SCAN+rVV10": {"on_each_member's_sign": {"agree": 0, "disagree": 4}, "on_each_pair's_order": {"agree": 1, "disagree": 4, "too_close_to_tell": 1}, "mean_difference": 1.04, "mean_absolute_difference_as_percent_of_the_mean_size": 213.4, "mean_absolute_difference_in_changes_between_members_as_percent_of_their_mean_size": 305.6}}}, {"quantity": "the energy for the atom to leave with its ligands, in eV", "methods_and_checks": ["A model of a step in thermal atomic layer etching. Materials and reagents are varied systematically, so this pair needn't be a known or workable etch. Each value is the energy of its equation's right side less the left, so a large positive one is a very unfavourable step. What isn't in square brackets is a gas. Each gas is the one written molecule, though some would condense or form dimers, as those of Al and Ga do strongly. Plane-wave PAW DFT, with no zero-point terms. Learned potentials proposed the structures, r²SCAN+rVV10 converged them, and any other method is a single point on those. RPBE has no dispersion term, so can put a state that dispersion binds, as it does a large adsorbed molecule, far too high. This sort missed our check against the temperatures at which chlorosilanes and TiCl₄ begin to etch fluoride powders, which tests only an order. Over 17 cases, the energy of an atom's whole removal from one flat face in r²SCAN+rVV10 put 28 of 38 like pairs (74%) in the measured order, where the mark was 75% and chance gives 50%. Those cases rest on seven slabs, and no other ligand or sort of surface was tested. With two or more ligands on the atom, one search alone can miss a far lower form. "], "members": [{"member": "1", "note": "[Hf with 1 CH₃COO] → [vacancy] + HfF₃(CH₃COO). It starts from a rebuilt surface, 1.19 eV below the prepared one in r²SCAN+rVV10, in which the Hf atom has already come out onto the surface, 6.3 Å from its site, and has 6 F as neighbours. An O and an F have also traded sites 8 Å from that atom, which gives 0.2 eV of that gain. With 1 CH₃COO, 1 of the surface's own O has changed site. That state's energy includes this, on which the methods can differ much. With 1 CH₃COO, the Hf atom has moved 6.6 Å from its place in the rebuilt surface. The whole face can rebuild to a lower form. Its own record lists a doubt.", "r²SCAN+rVV10": 3.56, "HSE06-D3(BJ)": 3.32, "rev-vdW-DF2": 2.72, "RPBE": 0.43, "ωB97M-V": 3.7}, {"member": "2", "note": "[Hf with 2 CH₃COO] → [vacancy] + HfF₂(CH₃COO)₂. It starts from a rebuilt surface, 1.19 eV below the prepared one in r²SCAN+rVV10, in which the Hf atom has already come out onto the surface, 6.3 Å from its site, and has 6 F as neighbours. An O and an F have also traded sites 8 Å from that atom, which gives 0.2 eV of that gain. With 2 CH₃COO, 1 of the surface's own O has changed site. That state's energy includes this, on which the methods can differ much. With 2 CH₃COO, the Hf atom has moved 5.9 Å from its place in the rebuilt surface. The whole face can rebuild to a lower form. Its own record lists a doubt.", "r²SCAN+rVV10": 3.99, "HSE06-D3(BJ)": 3.89, "rev-vdW-DF2": 3.11, "RPBE": 0.57, "ωB97M-V": 4.08}, {"member": "3", "note": "[Hf with 3 CH₃COO] → [vacancy] + HfF(CH₃COO)₃. It starts from a rebuilt surface, 1.19 eV below the prepared one in r²SCAN+rVV10, in which the Hf atom has already come out onto the surface, 6.3 Å from its site, and has 6 F as neighbours. An O and an F have also traded sites 8 Å from that atom, which gives 0.2 eV of that gain. With 3 CH₃COO, 1 of the surface's own O has changed site. That state's energy includes this, on which the methods can differ much. With 3 CH₃COO, the Hf atom has moved 5.7 Å from its place in the rebuilt surface. The whole face can rebuild to a lower form. Its own record lists a doubt.", "r²SCAN+rVV10": 4.43, "HSE06-D3(BJ)": 4.27, "rev-vdW-DF2": 3.48, "RPBE": 0.27, "ωB97M-V": 4.69}, {"member": "4", "note": "[Hf with 4 CH₃COO] → [vacancy] + Hf(CH₃COO)₄. It starts from a rebuilt surface, 1.19 eV below the prepared one in r²SCAN+rVV10, in which the Hf atom has already come out onto the surface, 6.3 Å from its site, and has 6 F as neighbours. An O and an F have also traded sites 8 Å from that atom, which gives 0.2 eV of that gain. With 4 CH₃COO, 1 of the surface's own O has changed site. That state's energy includes this, on which the methods can differ much. With 4 CH₃COO, the Hf atom has moved 5.6 Å from its place in the rebuilt surface. The whole face can rebuild to a lower form. Its own record lists a doubt.", "r²SCAN+rVV10": 4.95, "HSE06-D3(BJ)": 4.86, "rev-vdW-DF2": 3.95, "RPBE": 0.23, "ωB97M-V": 5.28}], "agreement": {"margin": 0.03, "all methods but RPBE": {"on_each_member's_sign": {"agree": 4, "disagree": 0}, "on_each_pair's_order": {"agree": 6, "disagree": 0}}, "all methods": {"on_each_member's_sign": {"agree": 4, "disagree": 0}, "on_each_pair's_order": {"agree": 1, "disagree": 5}}, "HSE06-D3(BJ) against r²SCAN+rVV10": {"on_each_member's_sign": {"agree": 4, "disagree": 0}, "on_each_pair's_order": {"agree": 6, "disagree": 0}, "mean_difference": -0.148, "mean_absolute_difference_as_percent_of_the_mean_size": 3.5, "mean_absolute_difference_in_changes_between_members_as_percent_of_their_mean_size": 11.1}, "rev-vdW-DF2 against r²SCAN+rVV10": {"on_each_member's_sign": {"agree": 4, "disagree": 0}, "on_each_pair's_order": {"agree": 6, "disagree": 0}, "mean_difference": -0.917, "mean_absolute_difference_as_percent_of_the_mean_size": 21.7, "mean_absolute_difference_in_changes_between_members_as_percent_of_their_mean_size": 11.9}, "ωB97M-V against r²SCAN+rVV10": {"on_each_member's_sign": {"agree": 4, "disagree": 0}, "on_each_pair's_order": {"agree": 6, "disagree": 0}, "mean_difference": 0.205, "mean_absolute_difference_as_percent_of_the_mean_size": 4.8, "mean_absolute_difference_in_changes_between_members_as_percent_of_their_mean_size": 18.2}, "RPBE against r²SCAN+rVV10": {"on_each_member's_sign": {"agree": 4, "disagree": 0}, "on_each_pair's_order": {"agree": 1, "disagree": 5}, "mean_difference": -3.86, "mean_absolute_difference_as_percent_of_the_mean_size": 91.1, "mean_absolute_difference_in_changes_between_members_as_percent_of_their_mean_size": 119.5}}}, {"quantity": "the energy of the whole removal from this site, in eV", "methods_and_checks": ["A model of a step in thermal atomic layer etching. Materials and reagents are varied systematically, so this pair needn't be a known or workable etch. Each value is the energy of its equation's right side less the left, so a large positive one is a very unfavourable step. What isn't in square brackets is a gas. Each gas is the one written molecule, though some would condense or form dimers, as those of Al and Ga do strongly. Plane-wave PAW DFT, with no zero-point terms. Learned potentials proposed the structures, r²SCAN+rVV10 converged them, and any other method is a single point on those. RPBE has no dispersion term, so can put a state that dispersion binds, as it does a large adsorbed molecule, far too high. This sort missed our check against the temperatures at which chlorosilanes and TiCl₄ begin to etch fluoride powders, which tests only an order. Over 17 cases, the energy of an atom's whole removal from one flat face in r²SCAN+rVV10 put 28 of 38 like pairs (74%) in the measured order, where the mark was 75% and chance gives 50%. Those cases rest on seven slabs, and no other ligand or sort of surface was tested. With two or more ligands on the atom, one search alone can miss a far lower form. "], "members": [{"member": "1", "note": "[surface] + CH₃COOH → [vacancy] + HfF₃(CH₃COO) + HF. It starts from a rebuilt surface, 1.19 eV below the prepared one in r²SCAN+rVV10, in which the Hf atom has already come out onto the surface, 6.3 Å from its site, and has 6 F as neighbours. An O and an F have also traded sites 8 Å from that atom, which gives 0.2 eV of that gain. The whole face can rebuild to a lower form. Its own record lists a doubt.", "r²SCAN+rVV10": 2.83, "HSE06-D3(BJ)": 2.65, "rev-vdW-DF2": 2.32, "RPBE": 1.32, "ωB97M-V": 2.9}, {"member": "2", "note": "[surface] + 2 CH₃COOH → [vacancy] + HfF₂(CH₃COO)₂ + 2 HF. It starts from a rebuilt surface, 1.19 eV below the prepared one in r²SCAN+rVV10, in which the Hf atom has already come out onto the surface, 6.3 Å from its site, and has 6 F as neighbours. An O and an F have also traded sites 8 Å from that atom, which gives 0.2 eV of that gain. The whole face can rebuild to a lower form. Its own record lists a doubt.", "r²SCAN+rVV10": 2.85, "HSE06-D3(BJ)": 2.69, "rev-vdW-DF2": 2.41, "RPBE": 1.62, "ωB97M-V": 2.87}, {"member": "3", "note": "[surface] + 3 CH₃COOH → [vacancy] + HfF(CH₃COO)₃ + 3 HF. It starts from a rebuilt surface, 1.19 eV below the prepared one in r²SCAN+rVV10, in which the Hf atom has already come out onto the surface, 6.3 Å from its site, and has 6 F as neighbours. An O and an F have also traded sites 8 Å from that atom, which gives 0.2 eV of that gain. The whole face can rebuild to a lower form. Its own record lists a doubt.", "r²SCAN+rVV10": 2.87, "HSE06-D3(BJ)": 2.76, "rev-vdW-DF2": 2.51, "RPBE": 1.96, "ωB97M-V": 2.88}, {"member": "4", "note": "[surface] + 4 CH₃COOH → [vacancy] + Hf(CH₃COO)₄ + 4 HF. It starts from a rebuilt surface, 1.19 eV below the prepared one in r²SCAN+rVV10, in which the Hf atom has already come out onto the surface, 6.3 Å from its site, and has 6 F as neighbours. An O and an F have also traded sites 8 Å from that atom, which gives 0.2 eV of that gain. The whole face can rebuild to a lower form. Its own record lists a doubt.", "r²SCAN+rVV10": 3.01, "HSE06-D3(BJ)": 2.94, "rev-vdW-DF2": 2.73, "RPBE": 2.43, "ωB97M-V": 3.0}], "agreement": {"margin": 0.03, "all methods but RPBE": {"on_each_member's_sign": {"agree": 4, "disagree": 0}, "on_each_pair's_order": {"agree": 3, "disagree": 0, "too_close_to_tell": 3}}, "all methods": {"on_each_member's_sign": {"agree": 4, "disagree": 0}, "on_each_pair's_order": {"agree": 3, "disagree": 0, "too_close_to_tell": 3}}, "HSE06-D3(BJ) against r²SCAN+rVV10": {"on_each_member's_sign": {"agree": 4, "disagree": 0}, "on_each_pair's_order": {"agree": 4, "disagree": 0, "too_close_to_tell": 2}, "mean_difference": -0.13, "mean_absolute_difference_as_percent_of_the_mean_size": 4.5, "mean_absolute_difference_in_changes_between_members_as_percent_of_their_mean_size": 67.9}, "rev-vdW-DF2 against r²SCAN+rVV10": {"on_each_member's_sign": {"agree": 4, "disagree": 0}, "on_each_pair's_order": {"agree": 4, "disagree": 0, "too_close_to_tell": 2}, "mean_difference": -0.398, "mean_absolute_difference_as_percent_of_the_mean_size": 13.8, "mean_absolute_difference_in_changes_between_members_as_percent_of_their_mean_size": 137.5}, "ωB97M-V against r²SCAN+rVV10": {"on_each_member's_sign": {"agree": 4, "disagree": 0}, "on_each_pair's_order": {"agree": 3, "disagree": 0, "too_close_to_tell": 3}, "mean_difference": 0.0225, "mean_absolute_difference_as_percent_of_the_mean_size": 1.0, "mean_absolute_difference_in_changes_between_members_as_percent_of_their_mean_size": 44.6}, "RPBE against r²SCAN+rVV10": {"on_each_member's_sign": {"agree": 4, "disagree": 0}, "on_each_pair's_order": {"agree": 4, "disagree": 0, "too_close_to_tell": 2}, "mean_difference": -1.06, "mean_absolute_difference_as_percent_of_the_mean_size": 36.6, "mean_absolute_difference_in_changes_between_members_as_percent_of_their_mean_size": 555.4}}}]}